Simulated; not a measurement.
{"formula": "Ta3Mn2Ru", "space_group": "P4/mmm", "property": "Mössbauer parameters", "of": {"nucleus": "99Ru"}, "method": {"name": "r²SCAN", "program": "dft", "known_error": "In our tests its isomer shifts missed 11 measured ones by 0.06 mm/s on average, of a range of 1.9."}, "notes": ["The parameters are for atoms at rest. Velocities are for the γ ray of 89.4 keV. The coupling is eQVzz, for the excited level's tabulated quadrupole moment Q of +231 mb (Stone, IAEA, INDC(NDS)-0833, 2021).", "The isomer shift is against Ru metal, from the density at the nucleus by a straight line that is fitted to the measured shifts of 11 sites. Four of those are complex ions, which we calculated in salts of our own choice. We haven't compared this nucleus's calculated couplings with measured ones.", "Spin–orbit coupling is left out, which can move the gradients at and beside Ta. In our tests it moved some heavy elements' by next to nothing, and Bi's in Bi₂Se₃ by over half."], "caution": "Some of these results are doubtful; see the notes after them.", "values": {"sites": {"Ru": {"isomer_shift_mm_per_s": 0.01, "quadrupole_coupling_mm_per_s": 0.02}}}, "structure": {"cell": {"a": 3.077, "c": 9.278}, "sites": [["Ta", "1a", 0, 0, 0], ["Ta", "2g", 0, 0, 0.3231], ["Mn", "2h", 0.5, 0.5, 0.1655], ["Ru", "1d", 0.5, 0.5, 0.5]], "relaxed_in": "r²SCAN", "starting_structure": "a calculated one from the Alexandria database"}, "ground_state": {"method": "r²SCAN", "program": "dft", "energy_above_hull_meV_per_atom": 10, "magnetic_order": "none"}, "notes_on_the_results": {"notes": ["At Ru, a coarser mesh of k-points changes the quadrupole coupling by 0.01 mm/s.", "So its gradient, in 10²¹ V/m², isn't given as a value: Vzz = +0.31 along c and η = 0.", "By Löwdin's projections, Ru's d orbitals hold 7.34 electrons, and dxy + dx²−y² − (dxz + dyz)/2 − dz² is +0.07, with z along the axis of Vzz. These counts move charge from anions to cations, so they compare only between sites with like neighbours, and to about 0.03 electron. A positive imbalance makes Vzz more positive, but uneven p orbitals, which aren't counted, often outweigh it."]}, "run_times": {"this_property": ["r²SCAN single point with electric field gradients (6 atoms, 4,332 k-points): 11 s on 16 vCPUs (AMD EPYC).", "r²SCAN single point with electric field gradients (6 atoms, 2,250 k-points): 23 s on 4 vCPUs (AMD EPYC).", "r²SCAN single point (6 atoms, 972 k-points): 16 s on 4 vCPUs (AMD EPYC).", "Together these used 5.5 vCPU-minutes."]}}